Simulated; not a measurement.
{"film": "amorphous In–Ga–Zn oxide (In:Ga:Zn = 1:1:4)", "defect": "an oxygen vacancy", "method": "Plane-wave PAW DFT in VASP 6.6.1, with the potentials In_d, Ga_d_GW, Zn, O and H, at 450 eV, in a periodic amorphous cell of about 72 metal atoms, made self-consistent at the one k-point (¼, ¼, ¼). Each run begins with a rough one in PBEsol, which in a charged cell gives a BRMIX warning, as it starts from neutral atoms. Every run is a single point at a structure that r²SCAN relaxed in our DFT code, in a cell that a learned potential had quenched. A defect's structure is a minimum from a search about one site. It needn't be the lowest there, nor its charge the stable one. The cell has one defect for about 100 O, and a uniform background cancels any charge. Its O are matched to the perfect film's by the least movement, which also names any vacant site, and a distance from the defect is from the nearest of that site and its H. The O K edge is the absorption of X-rays by one O's 1s electron, in the dipole approximation, as the mean of three polarisations. The cell is made self-consistent, without spin, with a whole 1s electron or half of one taken from that O and from the cell, in the meta-GGA r²SCAN or LAK. With that density held, the empty levels are found at four special k-points. A line's energy is its level, plus the cost in total energy of the whole hole in the same functional, plus one constant for each method, which puts crystalline ZnO's highest peak at 537.6 eV, the median of seven published spectra, which span 1.1 eV. Lines are Gaussians, 1 eV wide at half height, and there are no vibrations or excitations of a second electron. Everything is for 528 to 548 eV. The edge is where the cross-section first reaches 0.25 Mb, the mean energy is weighted by it, and a peak is a maximum that stands out by 3% of the highest. An initial-state shift is the depth of r²SCAN's 1s level with no hole, less the mean in the perfect cell. For that, the levels of the half of the atoms that lie furthest from the defect are aligned with the perfect cell's. The O is the hydroxyl's, or at a vacancy the one within 4 Å whose level the vacancy changes most, up or down. It's compared with the O at the same site of the perfect film. A film's spectrum would be the mean over all its O. In, Ga and Zn count as bonded to O within 2.65, 2.35 and 2.5 Å, and to H within 2.45, 2.2 and 2.25, and H to O within 1.3.", "film's_making": "The film is modelled by 6 cubic, periodic and stoichiometric cells of 156 atoms, with no surface and no hydrogen of their own. A learned potential cooled each from a melt, at 10 K/ps from 1,900 to 700 K, at no pressure. 2 more of this film's cells were dropped for beginning to crystallise. r²SCAN relaxed the cells to zero pressure, though a cube keeps a shear stress of about 1 GPa, and aged them: it put a vacancy (neutral, and +2) or a proton at each O, or a hydride beside each metal atom, relaxed, undid that and relaxed again, and kept any form that was over 0.04 eV lower with no O–O or metal–metal bond. A wider search can still find lower ones. A sputtered or ALD film isn't made so, and its structure may differ.", "known_errors": "At three sites in r²SCAN with a whole hole, a 3×3×3 mesh in place of the four k-points changed the cross-section by 1% on average, and moved the edge and peaks by at most 0.1 eV, though a faint peak can come or go. No larger cell was tried, and no second code has repeated a spectrum.", "lab_check": "Six measured peaks of crystalline β-Ga₂O₃, In₂O₃ and Mg(OH)₂ were compared with our nearest ones. On the scale that we had fixed beforehand, from the highest peaks of ZnO and MgO, r²SCAN's with a whole hole were 1.0 eV off on average, or 30% of the peaks' spacing, which misses our bar of 15%. That matched different peaks of MgO, so after seeing the spectra we set the scale here on ZnO alone. On it the miss is 0.5 eV (15%) with a whole hole in either functional, which is no fresh test. Half a hole does as well on the oxides, but gives no separate first peak in the hydroxide. The heights weren't checked, and we found no measured spectrum of a film like these or of a defect.", "series": "O K edges: oxygen vacancies in amorphous In–Ga–Zn oxide (In:Ga:Zn = 1:1:4)", "cell": {"name": "cell 4, site 118", "atoms_with_no_defect": "In12 Ga12 Zn48 O84", "side_Å": 12.52, "film's_density_g/cm³": 5.7}, "charge": "0", "metals_about_the_vacant_site_in_the_perfect_film": "GaZn2", "atoms_within_4_Å_of_the_defect_or_described_below,_by_their_numbers_in_this_cell,_xyz_in_Å": "the vacant site: 0.00 0.00 0.00; Zn 59: 1.29 0.53 -0.65; Ga 18: 0.39 -1.48 0.56; Zn 34: -1.49 0.98 -0.34; O 148: -2.68 -0.55 -0.59; O 88: -0.85 -2.33 1.66; O 102: 1.96 -1.70 1.49; O 101: 1.34 2.39 -1.35; O 151: 0.48 -2.99 -0.59; O 154: 2.15 -0.63 -2.27; O 139: 3.17 0.69 -0.01; Zn 68: 1.13 -2.31 -2.25; O 106: -2.61 2.11 0.86; O 81: -1.93 2.31 -1.74; O 122: 1.83 2.37 2.01; In 4: -2.85 -2.08 0.89; Zn 28: -0.21 2.57 -2.57; Zn 47: 1.25 3.41 0.38; O 143: 0.01 0.91 -3.58; O 90: -0.70 -2.49 -3.04", "O": "atom 102", "is": "the most changed O within 4 Å", "neighbours_(and_how_many_O_each_metal_has)": "Ga at 1.84 Å (3 O), Zn at 1.96 Å (4 O), In at 2.07 Å (6 O)", "from_the_defect_Å": 3.0, "in_the_perfect_film": "Ga at 1.82 Å (4 O), Zn at 1.97 Å (4 O), In at 2.08 Å (6 O)", "moved_from_there_Å": 0.09, "initial-state_shift_in_r²SCAN_eV": -0.51, "of_which_the_change_from_the_perfect_film_eV": -0.14, "absorption_in_the_perfect_film": {"cross-section_in_Mb_at_every_0.5_eV_from_528_eV": {"r²SCAN, whole hole": "0.00 0.00 0.00 0.00 0.00 0.02 0.07 0.15 0.27 0.42 0.59 0.79 0.91 0.95 0.92 0.79 0.73 0.78 0.88 0.87 0.73 0.64 0.60 0.52 0.46 0.46 0.50 0.49 0.44 0.39 0.36 0.36 0.35 0.36 0.39 0.41 0.37 0.32 0.34 0.36 0.35", "r²SCAN, half a hole": "0.00 0.00 0.00 0.00 0.02 0.05 0.11 0.18 0.27 0.39 0.54 0.71 0.81 0.92 0.94 0.86 0.81 0.89 1.07 1.05 0.91 0.87 0.78 0.65 0.60 0.63 0.65 0.64 0.58 0.50 0.45 0.41 0.41 0.43 0.47 0.45 0.39 0.40 0.41 0.39 0.38", "LAK, whole hole": "0.00 0.00 0.00 0.00 0.01 0.03 0.08 0.16 0.28 0.44 0.63 0.85 0.94 0.95 0.88 0.74 0.70 0.76 0.85 0.82 0.69 0.62 0.57 0.50 0.45 0.44 0.47 0.45 0.42 0.38 0.36 0.36 0.34 0.35 0.38 0.41 0.36 0.32 0.34 0.36 0.35"}, "peaks_in_eV_(and_Mb)": {"r²SCAN, whole hole": "534.6 (0.96), 537.2 (0.90), 541.2 (0.51), 545.5 (0.41)", "r²SCAN, half a hole": "534.8 (0.95), 537.2 (1.09), 541.1 (0.65), 545.1 (0.47)", "LAK, whole hole": "534.4 (0.95), 537.1 (0.86), 541.1 (0.47), 545.5 (0.41)"}, "edge_eV": {"r²SCAN, whole hole": 531.91, "r²SCAN, half a hole": 531.9, "LAK, whole hole": 531.87}, "mean_energy_eV": {"r²SCAN, whole hole": 538.6, "r²SCAN, half a hole": 538.86, "LAK, whole hole": 538.53}}, "absorption_with_the_defect": {"cross-section_in_Mb_at_every_0.5_eV_from_528_eV": {"r²SCAN, whole hole": "0.00 0.00 0.00 0.00 0.02 0.06 0.15 0.31 0.50 0.61 0.62 0.67 0.71 0.72 0.62 0.50 0.49 0.66 0.87 0.86 0.74 0.70 0.68 0.61 0.56 0.55 0.53 0.47 0.42 0.42 0.45 0.45 0.45 0.45 0.44 0.42 0.38 0.38 0.39 0.36 0.35", "r²SCAN, half a hole": "0.00 0.00 0.00 0.02 0.06 0.12 0.23 0.38 0.51 0.61 0.65 0.64 0.71 0.82 0.73 0.58 0.59 0.76 0.88 0.85 0.83 0.83 0.82 0.77 0.72 0.70 0.66 0.59 0.56 0.56 0.54 0.52 0.51 0.51 0.50 0.47 0.47 0.47 0.42 0.39 0.42", "LAK, whole hole": "0.00 0.00 0.00 0.00 0.02 0.08 0.17 0.34 0.52 0.61 0.64 0.70 0.73 0.69 0.57 0.48 0.49 0.66 0.83 0.79 0.70 0.66 0.64 0.60 0.55 0.53 0.50 0.44 0.40 0.42 0.44 0.44 0.44 0.43 0.44 0.41 0.37 0.37 0.38 0.35 0.34"}, "peaks_in_eV_(and_Mb)": {"r²SCAN, whole hole": "534.3 (0.73), 537.2 (0.90), 544.1 (0.45)", "r²SCAN, half a hole": "534.5 (0.82), 537.1 (0.88)", "LAK, whole hole": "534.1 (0.73), 537.1 (0.84), 543.1 (0.44)"}, "edge_eV": {"r²SCAN, whole hole": 531.33, "r²SCAN, half a hole": 531.05, "LAK, whole hole": 531.25}, "mean_energy_eV": {"r²SCAN, whole hole": 538.81, "r²SCAN, half a hole": 538.93, "LAK, whole hole": 538.74}}, "change_from_the_perfect_film_eV": {"edge": {"r²SCAN, whole hole": -0.58, "r²SCAN, half a hole": -0.85, "LAK, whole hole": -0.61}, "mean energy": {"r²SCAN, whole hole": 0.21, "r²SCAN, half a hole": 0.07, "LAK, whole hole": 0.21}}, "run_times": ["r²SCAN ground state, with core levels and field gradients, in VASP, 2 runs (155 to 156 atoms): 469 to 666 s each on 16 vCPUs (AMD EPYC, Intel Xeon).", "r²SCAN single point with a core hole, and its absorption at that density, in VASP, 2 runs (155 to 156 atoms): 1,448 to 1,796 s each on 16 vCPUs (Intel Xeon).", "r²SCAN single point with half a core hole, and its absorption at that density, in VASP, 2 runs (155 to 156 atoms): 1,882 to 2,548 s each on 16 vCPUs (AMD EPYC, Intel Xeon).", "LAK single point with a core hole, and its absorption at that density, in VASP, 2 runs (155 to 156 atoms): 1,695 to 2,044 s each on 16 vCPUs (AMD EPYC, Intel Xeon).", "LAK ground state, with core levels and field gradients, in VASP, 2 runs (155 to 156 atoms): 518 to 749 s each on 16 vCPUs (Intel Xeon)."]}